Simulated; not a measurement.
{"formula": "CoBr2", "space_group": "P-3m1", "property": "the electronic permittivity and Born charges in a chosen functional, on the same structure", "method": {"name": "the electrons' response, starting from the crystal as relaxed in r²SCAN+U+rVV10 (U = 2.3 eV on Co)", "program": "our DFT code", "settings": {"functional": "hse06"}, "run_in": "HSE06", "by_quantity": ["birefringence: HSE06, on the structure from r²SCAN+U+rVV10, of the electrons alone, at long wavelengths; in size", "electronic permittivity: HSE06, on the structure from r²SCAN+U+rVV10", "refractive index: HSE06, on the structure from r²SCAN+U+rVV10, of the electrons alone, at long wavelengths"], "in_general": "Perturbation theory in the chosen functional, with no U, gives the electrons' response to a uniform field, with local fields and exchange and correlation. The structure and magnetic order stay the ground state's, so a difference between functionals is the electrons' alone. Against about 20 crystals' measurements, the mean permittivity in PBEsol was typically 10% high, in r²SCAN 4% high and in HSE06 2% off, more at narrow gaps. Our DFT code, or in a repeat VASP, gives the permittivity and the Born charges, and our own scripts impose the crystal's symmetry and the charges' sum rule, and take square roots for the indices."}, "caution": "Some of these results are doubtful; see the notes after them.", "structure": {"cell": {"a": 3.745, "c": 6.101}, "sites": [["Co", "1a", 0, 0, 0], ["Br", "2d", "1/3", "2/3", 0.2356]], "relaxed_in": "r²SCAN+U+rVV10 (U = 2.3 eV on Co)", "starting_structure": "a calculated one from the Materials Project"}, "values": {"electronic_permittivity_in_HSE06": 4.05, "refractive_index_in_HSE06": 2.011, "birefringence_in_HSE06": 0.208}, "notes_on_the_results": {"notes": ["Our DFT code calculated the response to a field by perturbation theory in HSE06, on the structure from r²SCAN+U+rVV10, in its magnetic order. The field's k-mesh was a little too coarse. So the response is corrected by half of the change that PBEsol+U shows from that mesh to a converged one, since HSE06's electronic permittivity changed by about that share in our tests. Uncorrected, its mean is 4.01.", "Electronic permittivity ε∞, with the ions held: 4.32 in the plane of a and b and 3.50 along c, with a mean of 4.05. Well below the gap and above the vibrations, the mean gives a refractive index of 2.011, and the birefringence is 0.208, with the lower index for a field along c.", "Born charges in e, as means over directions: Co +2.04 (principal values +1.33, +2.39 and +2.39), Br −1.02 (principal values −1.20, −1.20 and −0.66)."], "on_the_method": {"caveats": ["Our DFT code calculated the response to a field by perturbation theory in HSE06, on the structure from r²SCAN+U+rVV10, in its magnetic order. The field's k-mesh was a little too coarse. So the response is corrected by half of the change that PBEsol+U shows from that mesh to a converged one, since HSE06's electronic permittivity changed by about that share in our tests."]}}, "run_times": {"this_calculation": ["Our DFT code, HSE06 single point (6 atoms, 36 k-points, spin-polarised): 54 s on 16 vCPUs (Intel Xeon).", "Our DFT code, HSE06 DFPT permittivity and Born charges with their ground state (6 atoms, 36 k-points, spin-polarised): 13 min on 16 vCPUs (Intel Xeon).", "Our DFT code, PBEsol+U single point, 5 runs (6 atoms, spin-polarised): from 2 s (50 k-points, light settings) to 13 s (300 k-points) on 4 vCPUs, summing to 27 s.", "Our DFT code, PBEsol+U search for the lowest filling of the orbitals, 2 runs (6 atoms, 36 k-points, spin-polarised, light settings): 1 to 9 s each on 4 vCPUs.", "Our DFT code, PBEsol+U single point with band energies, 2 runs (6 atoms, 300 k-points, spin-polarised): 4 s (bands at 17 k-points) and 6 s (bands at 62 k-points) on 4 vCPUs (AMD EPYC).", "Our DFT code, PBEsol+U DFPT permittivity and Born charges with their ground state (6 atoms, 36 k-points, spin-polarised): 13 s on 4 vCPUs (AMD EPYC).", "Our DFT code, PBEsol+U DFPT permittivity and Born charges with their ground state (6 atoms, 144 k-points, 192-point k-mesh for the field's response in a reduced basis, 1,600-point k-mesh for the sum of the electric susceptibility, spin-polarised): 2.8 min on 16 vCPUs (Intel Xeon).", "Together these used 4.4 vCPU-hours."]}}